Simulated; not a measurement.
{"formula": "FeAsS", "space_group": "P2_1/c", "property": "point defect", "of": {"defect": "Cl on S's site"}, "method": {"name": "HSE06 supercell at one k-point, with the atoms held where r²SCAN left them after a search in PBEsol, and corrected for its size", "program": "VASP 6.6.1, with our DFT code for the band gap and the permittivities, and pydefect 0.10.1 for the correction"}, "notes": ["Charges from +1 to −1 were calculated, in a supercell of 72 atoms whose images lie 10.7 Å apart. There, at one mean-value k-point, away from Γ, VASP relaxed ten defect structures with PBEsol, and then, with r²SCAN, the best at each charge that the defect held. A relaxation stops, often at its first step in the second functional, once it is predicted to gain under 4 meV more in the first or 8 meV in the second, and that gain is counted. One that runs out of steps may have up to 50 meV left. The size correction (after Kumagai and Oba) uses a static permittivity of 29 to 33 by axis.", "HSE06 may make the gap of a non-magnetic compound of Fe far too wide, as it does pyrite's by over 1 eV, so levels may lie nearer one edge or both than is given."], "caution": "Some of these results are doubtful; see the notes after them.", "values": {"host_band_gap_eV": 1.28, "stable_charges": null, "transition_levels": null}, "structure": {"cell": {"a": 5.697, "b": 5.643, "c": 5.714, "beta": 111.72}, "sites": [["Fe", "4e", 0.2126, 0.0087, 0.2038], ["As", "4e", 0.3527, 0.6304, 0.1288], ["S", "4e", 0.1523, 0.1304, 0.8225]], "relaxed_in": "r²SCAN", "starting_structure": "a measured one from the Crystallography Open Database"}, "ground_state": {"method": "r²SCAN", "program": "our DFT code", "energy_above_hull_meV_per_atom": 5, "magnetic_order": "none"}, "notes_on_the_results": {"notes": ["VASP then ran HSE06 on three of the defect's structures and on the perfect cell, with the atoms held. Those are the states that were stable in r²SCAN or might become so, and the hybrid hasn't tested any other charge. The valence-band top is the perfect cell's highest level, moved by r²SCAN's step from its k-point to the true top, and the gap of 1.3 eV is HSE06's by our DFT code.", "The defect seems to be neutral at every Fermi level, with no level found in the gap. No positive state was found to be stable in the gap. No negative state was found to be stable in the gap.", "Counting from the valence-band top, the study from r²SCAN's energies, in the same gap, has (+1/0) at 0.68 eV.", "At a charge of 0, with one unpaired electron, it has 3 Fe at 2.26 Å and 1 As at 2.54 Å, where S had 3 Fe at 2.17 to 2.21 Å and 1 As at 2.37 Å.", "At a charge of 0, HSE06 leaves a force of 1.3 eV/Å, net of any in the perfect cell, on an atom, so that state might gain up to some tenths of an eV by relaxing.", "At a charge of 0 the host's own atoms have taken moments in the hybrid, which the runs without spin lack. That can make it far too stable, so these levels and energies can't be trusted.", "In our runs such a defect very seldom keeps an odd electron at every Fermi level, so another stable charge and its level may well have been missed. Only the nearest neighbours are listed, so longer bonds may be left out.", "The remaining notes are on the crystal's structure and ground state.", "At its size, the gap in r²SCAN is typically 20 to 40% too narrow, by our tests, and can be under half the real one."], "on_the_method": {"known_error": "Twenty donors' levels were 0.13 eV from measured ones on average, but the eight deeper than 0.1 eV were 0.3 off and the worst 1.2."}}, "run_times": {"this_property": ["Our DFT code, r²SCAN single point (12 atoms, 48 k-points): 8 s on 4 vCPUs (AMD EPYC).", "Our DFT code, HSE06 single point with band energies (12 atoms, 96 k-points, bands at 7 k-points): 3.3 min on 16 vCPUs (AMD EPYC).", "Our DFT code, HSE06 single point (12 atoms, 96 k-points): 1.8 min on 16 vCPUs (AMD EPYC).", "Our DFT code, r²SCAN single point with band energies (12 atoms, 5×5×5 k-mesh, bands at 4 k-points): 16 s on 4 vCPUs (AMD EPYC).", "Our DFT code, r²SCAN DFPT Γ-point phonons, permittivity and Born charges with their ground state (12 atoms, 150 k-points, further k-points of its own for the field's response): 57 s on 16 vCPUs (AMD EPYC).", "pydefect, finite-size charge corrections, 12 runs: 2 to 3 s each on 4 vCPUs (AMD EPYC), summing to 31 s.", "Its runs, timed or not, include those on the perfect crystal, and the semilocal search for the defect's structures."]}}